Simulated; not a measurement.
{"formula": "C13H10BrN5O8", "space_group": "P1", "property": "relaxed structure and formation energy", "method": {"name": "r²SCAN+rVV10", "program": "dft", "known_error": "On molecular and organic crystals with hydrogen in our tests, none with a Hubbard U, it put 14 formation energies 0.1 eV per atom below their measured enthalpies, and made volumes 5% too small, on average. Its competing phases and elements may have used any of our builds. Put on one zero, their energies agreed within 0.13 meV per atom in nine of ten, but about one magnetic run in fifty ended in another state."}, "notes": ["The hull is built from a list of measured and predicted phases of these elements, in the same method. Most of those were relaxed by a learned potential and then loosely by DFT, which in a few left the potential's cell as it was.", "The formation energy leaves out zero-point energy, which matters with so much hydrogen, and in our tests those of compounds rich in N–H bonds lay 0.06 to 0.19 eV per atom below their measured enthalpies.", "The cohesive energy is relative to free atoms, and not to free molecules.", "An organic compound can lie far above the hull and still keep, since its bonds change only over high barriers.", "The groups are judged by their atoms' distances, and leave out bonds to metals.", "A label such as C1 counts that element's sites, in the structure's order.", "The formation energy is relative to graphite, H₂ molecules, O₂ molecules, N₂ molecules and solid Br₂.", "Our list of phases has no other structure of this formula, so none was compared.", "In a crystal of molecules, the gap in r²SCAN+rVV10 was typically 35 to 45% narrower than by G₀W₀ in our tests."], "caution": "Some of these results are doubtful; see the notes after them.", "structure": {"cell": {"a": 4.655, "b": 6.941, "c": 12.134, "alpha": 91.05, "beta": 94.6, "gamma": 100.18}, "sites": [["C", "1a", 0, 0, 0], ["C", "1a", -0.0043, 0.4297, 0.1846], ["C", "1a", 0.046, 0.499, 0.7836], ["C", "1a", 0.0702, 0.3586, 0.7031], ["C", "1a", 0.2077, 0.6103, 0.3606], ["C", "1a", 0.1797, 0.4478, 0.2801], ["C", "1a", 0.7163, 0.627, 0.6554], ["C", "1a", 0.8054, 0.7855, 0.8402], ["C", "1a", 0.821, 0.7244, 0.2369], ["C", "1a", 0.8189, 0.5682, 0.1627], ["C", "1a", 0.8642, 0.6347, 0.7594], ["C", "1a", 0.9191, 0.3562, 0.5998], ["C", "1a", 1.0032, 0.7417, 0.3325], ["H", "1a", -0.0141, 0.3067, 0.1279], ["H", "1a", 0.1629, 0.4986, 0.8646], ["H", "1a", 0.2144, 0.807, 0.9148], ["H", "1a", 0.1208, 0.1391, -0.0265], ["H", "1a", 0.5708, 0.7262, 0.6299], ["H", "1a", 0.6271, 0.4931, 0.505], ["H", "1a", 0.6787, 0.8302, 0.2208], ["H", "1a", 0.7721, 0.0131, 1.0059], ["H", "1a", 0.9241, 0.2498, 0.5336], ["H", "1a", 1.0999, 0.9683, 0.0803], ["O", "1a", 0.3938, 0.641, 0.4411], ["O", "1a", 0.3795, 0.1888, 0.2198], ["O", "1a", 0.4487, 0.6602, 0.0515], ["O", "1a", 0.5702, 0.8458, 0.8286], ["O", "1a", 0.466, 0.2802, 0.3923], ["O", "1a", 0.6357, 0.414, -0.004], ["O", "1a", 0.8896, 0.0431, 0.3712], ["O", "1a", 1.0556, 0.886, 0.5074], ["N", "1a", 0.0144, 0.8435, 0.9215], ["N", "1a", 0.3535, 0.2968, 0.2986], ["N", "1a", 0.6237, 0.5458, 0.0641], ["N", "1a", 0.7498, 0.4913, 0.5804], ["N", "1a", 0.9843, 0.9013, 0.4089], ["Br", "1a", 0.2962, 0.165, 0.7368]], "relaxed_in": "r²SCAN+rVV10", "before_relaxation": {"source": "a measured one from the Crystallography Open Database", "space_group": "P1", "cell": {"a": 4.668, "b": 7.033, "c": 12.842, "alpha": 93.8, "beta": 97.69, "gamma": 98.28}, "sites": [["C", "1a", 0, 0, 0], ["C", "1a", 0.005, 0.4311, 0.196], ["C", "1a", 0.034, 0.4807, 0.7958], ["C", "1a", 0.056, 0.334, 0.7157], ["C", "1a", 0.175, 0.5767, 0.3794], ["C", "1a", 0.182, 0.4378, 0.2914], ["C", "1a", 0.686, 0.605, 0.6713], ["C", "1a", 0.797, 0.7708, 0.8482], ["C", "1a", 0.82, 0.7209, 0.2555], ["C", "1a", 0.825, 0.5667, 0.1795], ["C", "1a", 0.853, 0.6157, 0.7704], ["C", "1a", 0.893, 0.3317, 0.6172], ["C", "1a", 0.99, 0.7215, 0.3517], ["H", "1a", 0.0074, 0.3327, 0.1419], ["H", "1a", 0.1413, 0.4854, 0.8645], ["H", "1a", 0.1817, 0.7886, 0.9326], ["H", "1a", 0.1926, 0.0796, 0.0194], ["H", "1a", 0.554, 0.6938, 0.6561], ["H", "1a", 0.6127, 0.4628, 0.5344], ["H", "1a", 0.7057, 0.8196, 0.2407], ["H", "1a", 0.8611, 0.0786, 0.9672], ["H", "1a", 0.9052, 0.2357, 0.5631], ["H", "1a", 0.9313, 0.9509, 0.0634], ["O", "1a", 0.302, 0.574, 0.4719], ["O", "1a", 0.359, 0.164, 0.2317], ["O", "1a", 0.465, 0.681, 0.0676], ["O", "1a", 0.5529, 0.8316, 0.8394], ["O", "1a", 0.555, 0.3055, 0.3816], ["O", "1a", 0.646, 0.437, 0.0092], ["O", "1a", 0.976, 0.039, 0.4043], ["O", "1a", 0.986, 0.843, 0.5255], ["N", "1a", 0.021, 0.8414, 0.9267], ["N", "1a", 0.371, 0.2913, 0.3053], ["N", "1a", 0.635, 0.5565, 0.0774], ["N", "1a", 0.714, 0.4666, 0.5977], ["N", "1a", 0.983, 0.8772, 0.4324], ["Br", "1a", 0.2812, 0.1446, 0.7482]]}}, "values": {"formation_energy_eV_per_atom": -0.182, "energy_above_hull_meV_per_atom": 483, "cohesive_energy_eV_per_atom": 4.83, "band_gap_eV": 2.1, "gap_is_direct": true, "least_direct_gap_eV": 2.1, "density_g_per_cm3": 1.92, "volume_Å3_per_atom": 10.39, "magnetic_order": "none", "covalent_groups_of_non_metals_per_formula_unit": {"C7H8BrN2O": 1, "C6H2N3O7": 1}, "dimensions_of_bonding": 0, "is_polar": true, "nearest_neighbours_Å": {"H–N": 1.02, "C–H": 1.08, "O–N": 1.23, "C–O": 1.24, "C–C": 1.37, "C–Br": 1.88}, "neighbours": {"C1": "3 H (2 at 1.09 and 1 at 1.10 Å) and 1 N at 1.45 Å", "C2, C3 and C9": "1 H at 1.08 to 1.09 Å and 2 C at 1.37 to 1.39 Å (C–C–C 119 to 120°)", "C4": "2 C at 1.39 Å (120° apart) and 1 Br at 1.88 Å", "C5": "1 O at 1.24 Å and 2 C at 1.46 Å", "C6, C10 and C13": "2 C at 1.37 to 1.46 Å and 1 N at 1.43 to 1.45 Å", "C7 and C12": "1 H at 1.08 to 1.09 Å, 1 N at 1.33 to 1.34 Å and 1 C at 1.38 to 1.39 Å (N–C–C 118 to 120°)", "C8": "1 O at 1.24 Å, 1 N at 1.33 Å (O–C–N 125°) and 1 C at 1.50 Å", "C11": "3 C (1 at 1.38, 1 at 1.39 and 1 at 1.50 Å)", "H1, H2, H4, H5, H7, H8, H9 and H10": "1 C at 1.08 to 1.10 Å", "H3": "1 N at 1.02 Å, facing 1 O at 2.01 Å (N–H···O 145°)", "H6": "1 N at 1.04 Å, facing 1 O at 1.77 Å (N–H···O 137°)", "O1 and O4": "1 C at 1.24 Å", "O2, O3, O5, O6, O7 and O8": "1 N at 1.23 to 1.24 Å", "N1 and N4": "1 H at 1.02 to 1.04 Å and 2 C at 1.33 to 1.45 Å (C–N–C 122 to 124°)", "N2, N3 and N5": "2 O at 1.23 to 1.24 Å (123 to 124° apart) and 1 C at 1.43 to 1.45 Å", "Br": "1 C at 1.88 Å"}, "lowest_mixture_of_other_formulas": [{"formula": "C3H3O3N3", "space_group": "C2/c", "share_of_atoms": 0.378, "formation_energy_eV_per_atom": -0.711, "structure_is_from": "the Materials Project"}, {"formula": "C", "share_of_atoms": 0.203}, {"formula": "NH4Br", "space_group": "P-43m", "share_of_atoms": 0.162, "formation_energy_eV_per_atom": -0.6, "structure_is_from": "the Materials Project"}, {"formula": "NH4HCO3", "space_group": "Pccn", "share_of_atoms": 0.135, "formation_energy_eV_per_atom": -0.965, "structure_is_from": "the Materials Project"}, {"formula": "CO2", "space_group": "Pa-3", "share_of_atoms": 0.122, "formation_energy_eV_per_atom": -1.384, "structure_is_from": "the Materials Project"}], "energy_above_that_mixture_meV_per_atom": 483}, "measured": ["The calculation began from the structure of COD 2215524 (Sarojini et al., Acta Crystallographica E, 2007, doi:10.1107/S1600536807046934).", "Measured: volume 11.13 Å³/atom (173 K, diffraction)."], "notes_on_the_results": {"notes": ["DFT reaches this structure both by itself and after a learned potential has taken the relaxation's first steps. No distortion of lower symmetry was looked for, except any that an order of spins or orbitals brings, so the crystal may be unstable against one.", "The crystal's relaxation moved far from the starting structure.", "Its volume ends 7% smaller than in the measured structure from which it began. The calculation leaves out thermal and zero-point expansion.", "The strongest bonds, judged by their lengths, form separate C₇H₈ON₂Br and C₆H₂O₇N₃ groups, and the shortest contact between those is H–O at 1.77 Å. Between atoms other than H it is O–N at 2.63 Å.", "No moments survive from a start with parallel spins.", "The band gap is direct, at the zone-boundary point k = (0.5, −0.5, 0). Here k is in the reciprocal axes of the conventional cell."]}, "run_times": {"relaxation_and_ground_state": ["The learned potential PET-MAD, first guess at the structure, which DFT may not use (37 atoms): 45 s on 4 vCPUs (AMD EPYC).", "r²SCAN+rVV10 single point, 2 runs (37 atoms, 30 k-points, spin-polarised): 15 to 18 s each on 16 vCPUs (AMD EPYC).", "r²SCAN+rVV10 relaxation, 5 runs (37 atoms): from 10 s (18 k-points, 2 steps) to 41 s (30 k-points, 14 steps) on 16 vCPUs (AMD EPYC), summing to 2.0 min.", "r²SCAN+rVV10 single point with band energies, 3 runs (37 atoms, 30 k-points): from 11 s (bands at 15 k-points) to 33 s (bands at 131 k-points) on 16 vCPUs (AMD EPYC), summing to 58 s.", "Together these used 59 vCPU-minutes."]}}